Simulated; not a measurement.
{"formula": "CaAl4Si2O11", "space_group": "Cc", "property": "effective masses", "method": {"name": "r²SCAN without spin–orbit coupling or phonons, as the bare bands' conductivity masses, averaged over each edge's carriers at 300 K", "program": "The DFT code and BoltzTraP2 26.3.1", "known_error": "In our tests against HSE06 with spin–orbit coupling, r²SCAN's mean masses were 8% off for the electrons of 12 semiconductors and 13% off for the holes of nine, which were mostly too light."}, "notes": ["A carrier's mass is the harmonic mean over directions.", "The distance to the next band is the least at one k-point, among the states within 0.1 eV of the edge.", "Coordinates of k are in the reciprocal axes of the conventional cell.", "The remaining notes are on the crystal's structure and ground state.", "The gap in r²SCAN is typically 20 to 30% too narrow, by our tests."], "caution": "Some of these results are doubtful; see the notes after them.", "values": {"electron_mass_mₑ": 0.45, "electron_masses_by_direction_mₑ": {"at 2° from the normal to the bc plane": 0.41, "along b": 0.42, "at 2° from c": 0.52}, "electron_density_of_states_mass_mₑ": 0.44, "effective_density_of_conduction_states_at_300_K_per_cm3": 7.3e+18, "conduction_bottom_at": "Γ", "distance_to_the_next_conduction_band_eV": 0.27, "hole_mass_mₑ": 1.9, "hole_masses_by_direction_mₑ": {"at 10° from the normal to the ab plane": 1.6, "at 10° from a": 2.1, "along b": 2.2}, "hole_density_of_states_mass_mₑ": 4.3, "effective_density_of_valence_states_at_300_K_per_cm3": 2.2e+20, "valence_top_at": "zone-boundary point k = (0, 1, 0)", "distance_to_the_next_valence_band_eV": 0.11}, "structure": {"cell": {"a": 5.425, "b": 9.386, "c": 12.691, "beta": 90.18}, "sites": [["Ca", "4a", 0.0002, 0.1662, 0.0004], ["Al", "4a", 0.0007, 0.1673, 0.5258], ["Al", "4a", 0.0083, 0.497, 0.1092], ["Al", "4a", 0.2544, 0.251, 0.7572], ["Al", "4a", 0.4956, 0.0026, 0.4045], ["Si", "4a", 0.0026, 0.0019, 0.2575], ["Si", "4a", 0.249, 0.2483, 0.2574], ["O", "4a", 0.0024, 0.3494, 0.5072], ["O", "4a", 0.0116, 0.1634, 0.3317], ["O", "4a", 0.0164, 0.3229, 0.1785], ["O", "4a", 0.2292, 0.4225, 0.0031], ["O", "4a", 0.2302, 0.0822, 0.8346], ["O", "4a", 0.24, 0.087, 0.1802], ["O", "4a", 0.2665, 0.4116, 0.3323], ["O", "4a", 0.2741, 0.4191, 0.6779], ["O", "4a", 0.2751, 0.0779, 0.5106], ["O", "4a", 0.489, 0.1769, 0.3339], ["O", "4a", 0.4948, 0.3352, 0.178]], "relaxed_in": "r²SCAN", "starting_structure": "a calculated one from the Alexandria database"}, "ground_state": {"method": "r²SCAN", "program": "dft", "energy_above_hull_meV_per_atom": 77, "magnetic_order": "none"}, "notes_on_the_results": {"notes": ["HSE06 puts the valence top at zone-boundary point k = (0.5, 0.5, 0), so the holes' masses may differ from these."]}, "run_times": {"this_property": ["r²SCAN single point with band energies, 6 runs (36 atoms, 32 k-points): from 24 s (bands at 52 k-points) to 1.9 min (bands at 260 k-points) on 16 vCPUs (Intel Xeon), summing to 6.7 min.", "BoltzTraP2, band interpolation and Boltzmann transport (36 atoms, 11 bands, 624 irreducible k-points): 28 s on 4 vCPUs (Intel Xeon).", "Together these used 1.8 vCPU-hours."]}}